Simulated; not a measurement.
{"formula": "CuIn3Sb2Te2", "space_group": "P-4m2", "property": "refractive index and optical absorption", "method": {"name": "r²SCAN+rVV10 by independent particles, moved to HSE06's gap, without excitons, local fields, phonons or spin–orbit coupling", "program": "dft"}, "notes": ["The remaining notes are on the crystal's structure and ground state.", "r²SCAN+rVV10 puts Cu's and Ag's filled d levels too high, so such a compound's gap is typically 0.6 to 1.1 eV too narrow, and can close.", "With spin–orbit coupling a gap in r²SCAN+rVV10 is usually too narrow, so it needn't be nearer the real one than the gap without."], "caution": "Some of these results are doubtful; see the notes after them.", "values": {"refractive_index_at_589_nm": null, "onset_of_direct_absorption_at_1_per_μm_eV": null}, "structure": {"cell": {"a": 4.519, "c": 12.635}, "sites": [["Cu", "1a", 0, 0, 0], ["In", "1d", 0, 0, 0.5], ["In", "2f", 0.5, 0.5, 0.2373], ["Sb", "2g", 0, 0.5, 0.3683], ["Te", "2g", 0, 0.5, 0.8983]], "relaxed_in": "r²SCAN+rVV10", "starting_structure": "a calculated one, made by putting other elements into a structure from the Materials Project or the Crystallography Open Database and relaxing it with the learned potential PET-OMat"}, "ground_state": {"method": "r²SCAN+rVV10", "program": "dft", "energy_above_hull_meV_per_atom": 13, "magnetic_order": "none"}, "notes_on_the_results": {"notes": ["The unshifted direct gap is under 0.15 eV. The dipoles grow as one over that gap, and a shift doesn't shrink them, so the absorption near the edge can be far too high. So none of the figures in these notes is given as a value.", "Optical spectrum by independent particles, in the DFT code with r²SCAN+rVV10, without excitons, local fields, phonons or spin–orbit coupling. Every transition is moved up by 0.42 eV, which makes the least direct gap 0.56 eV, as in HSE06. That is also its band gap.", "The transition across r²SCAN+rVV10's least direct gap, at Γ, is allowed: its Kane energy 2|p|²/m is 8.7 eV, as a mean over polarisations (8.4 across c and 9.4 along c). That is summed over the 3 transitions within about 0.03 eV of the lowest.", "Averaged over polarisations, absorption reaches 1 per μm (10⁴ cm⁻¹) at 0.59 eV, which is 0.04 eV above the band gap of 0.56 eV, and 10 per μm at 1.63 eV. At 589 nm (2.10 eV) it is 20 per μm.", "The polarisations' onsets lie close together: their spread, from where one reaches 1 per μm to where all do, is 0.02 eV.", "Up to 8 eV, the mean ε₂ has a peak of 15 at 4.1 eV.", "With the ions held, the mean permittivity is 12.56 in the static limit, for a long-wave index of 3.54 and a birefringence of 0.082. At 589 nm the mean refractive index is 3.93 (3.88 across c and 4.04 along c), with a birefringence of 0.154. That photon's energy lies above the direct gap, so the index there is the real part of a complex one, and can change fast with the wavelength. The mean index doesn't rise from 656 nm to 486, where it is 3.74 and 3.46, so it has no Abbe number.", "Sunlight (AM1.5G) offers 64.6 mA/cm² above the band gap of 0.56 eV, of which a film 500 nm thick on a mirror, with no reflection at its front, absorbs 61.7. With only the radiative loss of a perfect absorber with that gap, the film's efficiency would be 16.5%.", "The shift exceeds the gap that it corrects, so the strength of the absorption near the edge is uncertain."], "on_the_method": {"known_error": "Our tests don't cover a spectrum that fails its checks."}}, "run_times": {"this_property": ["HSE06 single point with band energies, 2 runs (8 atoms, 72 k-points): 57 s (bands at 1 k-point) and 1.7 min (bands at 3 k-points) on 16 vCPUs.", "HSE06 single point (8 atoms, 72 k-points): 46 s on 16 vCPUs (AMD EPYC).", "r²SCAN+rVV10 single point with independent-particle optics, 2 runs (8 atoms, 128 k-points): 20 s (1 k-point for the optics, 12 empty bands) and 2.5 min (46 empty bands) on 4 vCPUs (AMD EPYC).", "Together these used 65 vCPU-minutes."]}}